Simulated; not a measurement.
{"formula": "Fe2CoSnC", "space_group": "Cmmm", "property": "orbital make-up of the electronic states", "method": {"name": "r²SCAN, with Löwdin's projections of the states", "program": "our DFT code", "known_error": "In our tests on 61 crystals, our DFT code and VASP agreed within 0.05 eV on a centre and 1 point on a share nine times in ten, but another choice of orbitals often changes a share by 10 to 60% of itself, and typically moves a centre by 0.1 eV, or by 0.3 for an early metal's d and 0.7 for a metal's p."}, "notes": ["Our DFT code projects the states on free atoms' orbitals, made orthogonal by Löwdin's method, and our own script averages over energy, so counts and shares are approximate.", "A shell's centre is the mean energy of the middle 80% of its filled states, over all its element's atoms, and its marks are the means around their 10% and 90% points. Its count includes its share of the bonds, so a formally empty shell has one too.", "Energies are from the Fermi level, and states are counted down to −12 eV, or −17 for Sn 5s, Sn 5p and C 2p. A shell may have gaps between its marks, so its centre is a mean and needn't be a level. Weight in a distant band can pull a mark far out, and the centre too.", "Densities of states are of both spins, and are converged to about 5%, except beside narrow peaks and in dips. Those at the Fermi level are averaged over about 0.1 eV, so beside a steep edge they take in its tail.", "The rest of the states lies in shells that aren't named, such as most elements' outer s, or in no orbital, as between the atoms. Most metals' empty p shells aren't projected on, so their neighbours' counts and shares take in part of that weight.", "These states are calculated without spin–orbit coupling, which would split Sn 5p.", "The remaining notes are on the crystal's structure and ground state.", "r²SCAN puts the magnetic metals Cr, Fe and Co too low in energy beside many of their compounds, so one that has been made can seem unstable, most of all where that element is among its competing phases. r²SCAN puts grey tin, the reference for Sn, about 0.1 eV per atom too far below white tin, the metal (against the real difference in Mehl et al., arXiv:2010.07168). So a metal's formation energy can be about 0.1 eV too high for each Sn atom, as our fit to measured intermetallics also finds, with a wide scatter. That changes its energy above the hull only where elemental Sn is a competing phase.", "r²SCAN can give a metal moments that are too large, or that the real one lacks, and can choose the wrong order."], "values": {"filled_shells": {"Fe 3d": {"electrons_per_atom": 6.7, "centre_eV": -3.02, "lower_mark_eV": -5.6, "upper_mark_eV": -0.9}, "Co 3d": {"electrons_per_atom": 7.9, "centre_eV": -1.82, "lower_mark_eV": -4.6, "upper_mark_eV": -0.5}, "Sn 5s": {"electrons_per_atom": 1.4, "centre_eV": -8.96, "lower_mark_eV": -10.0, "upper_mark_eV": -4.7}, "Sn 5p": {"electrons_per_atom": 3.0, "centre_eV": -4.39, "lower_mark_eV": -7.4, "upper_mark_eV": -1.7}, "C 2p": {"electrons_per_atom": 3.5, "centre_eV": -5.46, "lower_mark_eV": -7.5, "upper_mark_eV": -2.5}}, "states_at_the_fermi_level_per_eV_per_atom": 0.42, "mean_states_per_eV_per_atom_in_ranges_from_the_fermi_level": {"−1.5 to 0 eV": 0.96, "−0.3 to 0 eV": 0.56, "0 to 0.3 eV": 0.45, "0 to 1.5 eV": 0.67}, "shares_at_the_fermi_level_percent": {"Fe 3d": 48, "Co 3d": 38, "C 2p": 5, "Sn 5p": 4, "the rest": 4}, "states_at_the_fermi_level_per_eV_per_atom_of_its_element": {"Fe 3d": 0.5, "Co 3d": 0.8, "Sn 5s": 0.009, "Sn 5p": 0.087, "C 2p": 0.11}}, "structure": {"cell": {"a": 5.32, "b": 5.695, "c": 3.89}, "sites": [["Fe", "4e", 0.25, 0.25, 0], ["Co", "2c", 0.5, 0, 0.5], ["Sn", "2d", 0, 0, 0.5], ["C", "2b", 0.5, 0, 0]], "relaxed_in": "r²SCAN", "starting_structure": "a calculated one from the Alexandria database"}, "ground_state": {"method": "r²SCAN", "program": "our DFT code", "energy_above_hull_meV_per_atom": 265, "magnetic_order": "antiferromagnetic"}, "notes_on_the_results": {"notes": ["Within 1.5 eV of the Fermi level the density of states, per eV and atom and averaged over about 0.1 eV, is highest (1.49) at the lower end of that range. Within 1.5 eV of the Fermi level it is lowest (0.41) at +0.05 eV.", "The remaining notes are on the crystal's structure and ground state.", "The crystal's relaxation began in space group P4/mmm with 5 atoms in the primitive cell, and didn't keep that symmetry."]}, "run_times": {"this_property": ["Our DFT code, r²SCAN single point with density of states (10 atoms, 8×8×8 k-mesh, 15×15×15 k-mesh for the density of states, spin-polarised): 2.0 min on 16 vCPUs (Intel Xeon)."]}}